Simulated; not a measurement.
{"formula": "NbO(PO4)", "space_group": "P4/n", "property": "spin–orbit splittings at the band edges", "method": {"name": "r²SCAN with spin–orbit coupling", "program": "dft", "known_error": "In our tests on 11 semiconductors with no atom heavier than tellurium, r²SCAN's split-off energies were typically 5% under the measured ones (in Carrier and Wei, arXiv:cond-mat/0403409), while its gaps are usually too narrow, and its spin splittings have had only one test against measurement (Sakano et al., arXiv:1205.3005)."}, "notes": ["The bands, and so the gap, were made self-consistent with spin–orbit coupling, with no atom moved.", "The crystal has an inversion, which with time reversal keeps every level twofold, so no band's spins are split.", "The remaining notes are on the crystal's structure and ground state.", "In a wide-gap oxide of Ti, V, Nb, Ta, Mo or W, the gap in r²SCAN is typically 0 to 15% below the measured edge of absorption, by our tests."], "structure": {"origin_choice": 2, "cell": {"a": 6.419, "c": 4.103}, "sites": [["Nb", "2c", 0.25, 0.25, 0.2813], ["P", "2a", 0.25, 0.75, 0], ["O", "2c", 0.25, 0.25, 0.7098], ["O", "8g", 0.0561, 0.7302, 0.786]], "relaxed_in": "r²SCAN", "starting_structure": "a measured one from the Crystallography Open Database"}, "values": {"r²SCAN_gap_without_the_coupling_eV": 3.82, "r²SCAN_gap_with_the_coupling_eV": 3.82, "valence_top_at": "Γ", "conduction_bottom_at": "M", "valence_spin_splitting_meV": 0, "valence_spin_splitting_coefficient_α_eV_Å": 0, "conduction_spin_splitting_meV": 0, "conduction_spin_splitting_coefficient_α_eV_Å": 0}, "ground_state": {"method": "r²SCAN", "program": "dft", "energy_above_hull_meV_per_atom": 0, "magnetic_order": "none"}, "notes_on_the_results": {"notes": ["Without the coupling, neither edge is a threefold level that lies clear of the other bands, so no split-off energy is given."]}, "run_times": {"this_property": ["r²SCAN+SOC single point with band energies (14 atoms, 54 k-points, with a search for the band edges over many further k-points): 7 s on 16 vCPUs (AMD EPYC)."]}}